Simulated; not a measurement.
{"capacitor": "A film of wurtzite Al₀.₆₇Sc₀.₃₃N (0001), 10 cation planes thick, at the polar bulk's lattice, between Al(111) electrodes", "model": "It's a periodic stack at 0 K, which starts as one domain with abrupt, coherent interfaces, though the search may move their outermost anions. One slab of the electrode joins the film's top to the next image's bottom, which shorts the capacitor. The cell's area is 27.6 Å², each plane has 3 of the film's cations, and the electrodes are strained onto it. The alloy is one ordered arrangement, with the same composition in every layer, and its rarer cations in zigzag chains of neighbours across the film, so its gap can differ from a random alloy's. Unless a change is named, the film starts stoichiometric, in whole bilayers. Polarisation is counted from the flat, layered form's, so it points to the metal-polar face.", "method": "Plane-wave PAW DFT in VASP 6.6.1 at 520 eV, with 6 irreducible k-points, Gaussian smearing of 0.15 eV and no spin. For each face the learned potential PET-MAD proposed structures, from a basin-hopping search of the registry and the outermost atoms' places, at one orientation of the electrode. Where it found several low ones, they were ranked by three DFT steps each, in a film of 6 cation planes whose middle was held as in the bulk. The whole stack's atoms and its third cell vector were then relaxed in r²SCAN+rVV10, with PET-MAD proposing the steps. Every other method is a single point on that structure. A barrier is the distance from the Fermi level to the film's band edge, extrapolated to its outermost cations along the straight line of the electrostatic potential at its middle's atoms, whose slope is the field. In a polar (001) fluorite that line is fitted with a tail from each face, which falls to 31% a plane, so its field is the one that the middle would have without the faces' distortions. r²SCAN+rVV10's edges are those of a crystal that repeats the film's middle, on a Γ-centred mesh and without spin–orbit coupling. Each other method's edges are those, moved by its difference from r²SCAN+rVV10 in the bulk. r²SCAN+rVV10, PBEsol, LDA and RPBE, whose gaps are too small, are each self-consistent in the whole stack, as is TASK, whose gap is wider. The values with HSE06's edges keep r²SCAN+rVV10's potential and Fermi level in the stack. The polarisation is the Berry phase of the crystal that repeats the middle, and the displacement field adds the electrons' response to the film's field, by PBEsol's optical permittivity. A layer's offset is null where it lacks a fifth or more of the bulk's anions. A contact is a pair within 1.2 times the sum of its covalent radii, and isn't a bond where anions lie between two metals.", "known_errors": "These ideal interfaces miss our marks against measured ones, which are rough, oxidised and full of defects. Our 52 barriers with HSE06's edges are a mean of 0.6 eV (28%) off, counting three that we couldn't calculate as wholly wrong, and their changes between electrodes 0.47 eV (94%), with 71% of signs right. In GaN the Fermi level always came out too near the valence band, by up to 1.2 eV. In our own tests, HSE06 in the whole stack differed from its edges alone by a mean of 0.15 eV, and by up to 0.7 (25%). An electrode twice as thick moved two stacks' barriers by up to 0.07 eV (3%), and Quantum ESPRESSO matched VASP's PBEsol barriers to a mean of 0.01 eV (under 1%). The barriers' changes on switching also miss our mark. Eight are a mean of 0.7 eV (130%) from measured ones, which is worse than guessing no change. SrRuO₃'s screening length on BaTiO₃ is 2.1 and 3.4 times two measured ones. An electrode twice as thick moved two stacks' changes by 0.05 eV (14 and 10%). Faces of nearly the same energy can have very different barriers, and the search can miss a lower one. Between HfO₂, Hf₀.₅Zr₀.₅O₂ and ZrO₂ on one electrode, beyond the usual shift between those films, 30% of the barriers differed by over 0.25 eV (14% of their mean), and the worst by 2.5 eV, which can reverse the change on switching. So such a difference may come from the face that was found, and not from the film or electrode.", "numerical_checks": "The relaxation took 7 DFT points, and left a largest force of 0.010 eV/Å. A single point with spin ended with no moment over 0.05 µB. A finer k-mesh moves PBEsol's barriers by up to 0.027 eV (1.0% of its gap), and the voltage across the film from 0.130 to 0.141 V (by 9%).", "the_film's_bulk": {"lattice": "stress-free", "atoms_in_its_cell": 12, "that_cell's_r²SCAN+rVV10_edges_A": [5.636, 5.657, 4.96], "angles_deg": [90.0, 90.0, 119.9], "gaps_eV": {"r²SCAN+rVV10": 3.28, "PBEsol": 2.8, "LDA": 2.75, "RPBE": 2.94, "TASK": 3.93, "HSE06": 4.2}, "the_polar_phase's_r²SCAN+rVV10_polarisation_across_the_film_uC_per_cm2": 106.3, "its_PBEsol_optical_permittivity": 5.7}, "the_electrodes": {"crystal": "fcc Al", "face": "Al(111)", "r²SCAN+rVV10_bulk_a_b_c_A": [3.984, 3.984, 3.984], "principal_strains_to_fit_the_film_percent": [0.5, 0.0], "atomic_planes": 5, "atoms_in_its_first_plane": {"Al": 4}}, "on_switching": {"about": "The downward state is the upward one inverted. Each polarity has its own lowest interfaces, so these include any change in their bonding or registry, which a real electrode may not follow. The effective screening length is ε₀ times the barrier's change over the displacement field's, and is negative where that bonding outweighs the imperfect screening.", "either_electrode": {"electron_barrier_with_the_polarisation_pointing_away_less_towards_it_eV": {"r²SCAN+rVV10": -0.17, "PBEsol": -0.13, "LDA": -0.12, "RPBE": -0.15, "TASK": -0.21, "the_methods_agree_in_sign": "yes", "PBEsol_on_a_finer_k-mesh": -0.14}, "r²SCAN+rVV10_effective_screening_length_A": -0.007}}, "polarised_upwards": {"outcome": "It stays polar, with 101% of the bulk's polarisation across its middle.", "between_the_outermost_cation_planes_A": 22.4, "barriers_at_the_bottom_and_top_eV": {"HSE06's edges on r²SCAN+rVV10's line-up": {"for_electrons": [1.29, 1.46], "for_holes": [2.97, 2.8]}, "r²SCAN+rVV10": {"for_electrons": [0.95, 1.12], "for_holes": [2.39, 2.22]}, "PBEsol": {"for_electrons": [0.72, 0.85], "for_holes": [2.13, 2.0]}, "LDA": {"for_electrons": [0.67, 0.79], "for_holes": [2.14, 2.02]}, "RPBE": {"for_electrons": [0.83, 0.98], "for_holes": [2.17, 2.02]}, "TASK": {"for_electrons": [1.26, 1.47], "for_holes": [2.72, 2.51]}, "PBEsol_on_a_finer_k-mesh": {"for_electrons": [0.69, 0.83], "for_holes": [2.16, 2.02]}}, "upward_field_in_the_film_MV_per_cm": {"r²SCAN+rVV10": 0.7, "PBEsol": 0.6, "LDA": 0.5, "RPBE": 0.6, "TASK": 0.9}, "r²SCAN+rVV10_in_the_middle": {"upward_polarisation_of_its_structure_at_no_field_uC_per_cm2": 107.5, "upward_displacement_field_uC_per_cm2": 107.8, "strain_across_the_film_percent": 0.2}, "r²SCAN+rVV10_cation_planes_from_the_bottom": {"height_A": [0.0, 2.5, 4.99, 7.48, 9.96, 12.44, 14.93, 17.41, 19.88, 22.4], "cations'_offset_above_their_layer's_anions_A": [0.49, 0.51, 0.52, 0.51, 0.51, 0.51, 0.51, 0.5, 0.5, 0.55], "that_offset_in_the_bulk_A": [0.5, 0.5, 0.5, 0.5, 0.5, 0.5, 0.5, 0.5, 0.5, 0.5], "states_at_the_Fermi_level_per_eV_and_cation": [0.029, 0.0038, 0.00051, 9.8e-05, 2.1e-05, 3.6e-05, 0.0002, 0.0012, 0.0086, 0.069], "cations'_mean_Bader_charge_e": [2.22, 2.23, 2.22, 2.23, 2.23, 2.23, 2.23, 2.23, 2.23, 2.06]}, "r²SCAN+rVV10_interfaces": {"bottom": {"outermost_cations_to_the_electrode's_first_plane_A": 2.59, "that_plane's_buckling_A": 0.88, "outermost_non-metals'_heights_beyond_those_cations_A": {"N": [0.34, 0.56, 0.57]}, "contacts_from_the_film_to_the_electrode": [{"pair": "N–Al", "per_nm2": 10.9, "shortest_and_mean_A": [1.92, 1.94]}, {"pair": "Sc–Al", "per_nm2": 14.5, "shortest_and_mean_A": [2.96, 3.24]}], "Bader_charge_of_the_electrode's_nearer_half_e_per_nm2": 5.68, "outermost_non-metals'_mean_Bader_charges_e": {"N": -2.28}, "search": "PET-MAD relaxed 192 structures, and DFT tried 4. In J/m² over the chosen one they had 0.00, 0.16, 0.41, 0.45 in r²SCAN+rVV10, roughly, and 0.00, 0.07, 0.30, 0.31 on PET-MAD."}, "top": {"outermost_cations_to_the_electrode's_first_plane_A": 2.69, "that_plane's_buckling_A": 0.08, "outermost_non-metals'_heights_beyond_those_cations_A": {"N": [-0.57, -0.55, -0.52]}, "contacts_from_the_film_to_the_electrode": [{"pair": "Al–Al", "per_nm2": 3.6, "shortest_and_mean_A": [2.72, 2.72]}, {"pair": "Sc–Al", "per_nm2": 10.9, "shortest_and_mean_A": [3.05, 3.12]}], "Bader_charge_of_the_electrode's_nearer_half_e_per_nm2": -2.95, "outermost_non-metals'_mean_Bader_charges_e": {"N": -2.24}, "search": "PET-MAD relaxed 192 structures, and DFT tried 2. In J/m² over the chosen one they had 0.01, 0.00 in r²SCAN+rVV10, roughly, and -0.04, 0.00 on PET-MAD."}}, "r²SCAN+rVV10_structure": {"formula": "N30Sc10Al40", "cell_A": [[5.636, 0.0, 0.0], [-2.818, 4.905, 0.0], [1.681, -0.136, 37.208]], "atoms_x_y_z_A": "Al 1.51 0.89 -5.18; Al 4.24 0.94 -5.16; Al 2.82 3.28 -5.15; Al 0.02 3.34 -4.75; Al 0.06 0.07 -3.17; Al 1.60 2.75 -2.45; Al 4.33 2.23 -2.44; Al 2.49 0.13 -2.29; N 1.77 3.15 -0.57; N -1.04 1.95 -0.56; N 2.14 0.09 -0.34; Sc -0.03 0.09 -0.21; Al 2.86 1.78 0.10; Al 0.04 3.31 0.11; N 2.93 1.88 1.96; N 0.11 3.21 1.97; N 5.51 0.09 2.02; Sc 1.94 0.09 2.43; Al -0.92 1.75 2.53; Al 1.90 3.34 2.53; N -0.99 1.86 4.41; N 1.83 3.24 4.41; N 2.04 0.10 4.60; Sc -0.03 0.09 4.97; Al 0.05 3.32 5.00; Al 2.86 1.78 5.00; N 0.13 3.22 6.89; N 2.94 1.88 6.89; N 5.53 0.10 7.12; Sc 1.99 0.10 7.42; Al -0.92 1.78 7.51; Al 1.90 3.31 7.51; N -1.00 1.89 9.39; N 1.82 3.21 9.39; N 2.06 0.10 9.58; Sc -0.03 0.10 9.88; Al 0.05 3.32 10.00; Al 2.86 1.78 10.00; N 0.12 3.22 11.87; N 2.94 1.88 11.87; N 5.52 0.10 12.05; Sc 1.97 0.10 12.39; Al -0.92 1.78 12.47; Al 1.90 3.32 12.47; N -0.99 1.88 14.35; N 1.82 3.23 14.35; N 2.05 0.10 14.56; Sc -0.04 0.10 14.89; Al 0.05 3.32 14.96; Al 2.86 1.78 14.96; N 0.13 3.21 16.83; N 2.95 1.89 16.83; N 5.52 0.10 17.06; Sc 1.99 0.10 17.33; Al -0.92 1.79 17.45; Al 1.90 3.31 17.46; N -1.00 1.90 19.33; N 1.82 3.20 19.34; N 2.08 0.10 19.47; Sc -0.01 0.10 19.77; Al 0.04 3.34 19.93; Al 2.86 1.76 19.94; N 0.10 3.24 21.83; N 2.92 1.86 21.84; N 5.51 0.11 21.88; Al 1.91 3.36 22.36; Al -0.91 1.75 22.39; Sc 1.91 0.09 22.44; Al -1.12 3.24 25.06; Al 0.32 0.84 25.07; Al 1.72 3.25 25.07; Al 3.15 0.77 25.14; Al 0.33 2.44 27.36; Al 3.15 2.45 27.39; Al 1.75 4.87 27.40; Al -1.08 4.89 27.50; Al 4.54 1.60 29.68; Al 0.33 4.04 29.79; Al 3.11 4.02 29.80; Al 1.73 1.63 29.82"}}, "notes_on_the_results": {"doubts": ["In this stack, the bottom electrode's plane 1, counted from the film, rearranged, with atoms 0.4 Å (rms) from its crystal's sites."]}, "run_times": ["r²SCAN+rVV10 relaxation of the film's bulk crystal in VASP (12 atoms): 1,844 s on 32 vCPUs (AMD EPYC).", "r²SCAN+rVV10, PBEsol, LDA, RPBE, TASK band edges of the film's bulk crystal in VASP (12 atoms): 82 s on 32 vCPUs (Intel Xeon).", "HSE06 band edges of the film's bulk crystal in VASP (12 atoms): 927 s on 32 vCPUs (AMD EPYC).", "r²SCAN+rVV10 Berry phases and PBEsol optical permittivity of the film's bulk crystal in VASP (12 atoms): 672 s on 32 vCPUs (AMD EPYC).", "r²SCAN+rVV10 relaxation of an electrode's bulk crystal in VASP (4 atoms): 194 s on 16 vCPUs (AMD EPYC).", "search for an interface's structure with the learned potential PET-MAD, 2 runs (44 atoms): 204 to 251 s each on 32 vCPUs (AMD EPYC, Intel Xeon).", "first relaxation of a capacitor with the learned potential PET-MAD, 6 runs (56 to 80 atoms): 14 to 32 s each on 8 vCPUs (AMD EPYC, Intel Xeon).", "r²SCAN+rVV10 relaxation of a capacitor in VASP, with steps from PET-MAD, 6 runs (56 to 80 atoms): 546 to 1,716 s each on 32 vCPUs (AMD EPYC, Intel Xeon).", "r²SCAN+rVV10 single point of a capacitor in VASP, with Bader charges by critic2 (80 atoms): 509 s on 32 vCPUs (AMD EPYC).", "PBEsol, LDA, RPBE single points of a capacitor in VASP (80 atoms): 432 s on 32 vCPUs (AMD EPYC).", "PBEsol single point of a capacitor in VASP (80 atoms): 344 s on 32 vCPUs (Intel Xeon).", "r²SCAN+rVV10 single point of a capacitor with spin in VASP (80 atoms): 1,231 s on 32 vCPUs (AMD EPYC).", "TASK single point of a capacitor in VASP (80 atoms): 569 s on 32 vCPUs (AMD EPYC).", "r²SCAN+rVV10 band edges and Berry phase of a crystal that repeats the film's middle in VASP (12 atoms): 128 s on 32 vCPUs (AMD EPYC)."]}